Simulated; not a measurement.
{"formula": "NaLa2AlS5", "space_group": "Cmc2_1", "property": "spin–orbit splittings at the band edges", "method": {"name": "r²SCAN with spin–orbit coupling", "program": "dft", "known_error": "In our tests on 11 semiconductors with no atom heavier than tellurium, r²SCAN's split-off energies were typically 5% under the measured ones (in Carrier and Wei, arXiv:cond-mat/0403409), while its gaps are usually too narrow, and its spin splittings have had only one test against measurement (Sakano et al., arXiv:1205.3005)."}, "notes": ["The bands, and so the gap, were made self-consistent with spin–orbit coupling, with no atom moved.", "Coordinates of k are in the reciprocal axes of the conventional cell.", "The remaining notes are on the crystal's structure and ground state.", "The gap in r²SCAN is typically 20 to 30% too narrow, by our tests."], "structure": {"cell": {"a": 3.963, "b": 17.159, "c": 11.957}, "sites": [["Na", "4a", 0, 0.1993, 0], ["La", "4a", 0, 0.1202, 0.3386], ["La", "4a", 0, 0.1369, 0.7009], ["Al", "4a", 0, 0.4468, 0.5896], ["S", "4a", 0, 0.0314, -0.0051], ["S", "4a", 0, 0.292, 0.3358], ["S", "4a", 0, 0.3262, 0.6649], ["S", "4a", 0, 0.3562, 0.0148], ["S", "4a", 0, 0.4915, 0.2548]], "relaxed_in": "r²SCAN", "starting_structure": "a calculated one from the Alexandria database"}, "values": {"r²SCAN_gap_without_the_coupling_eV": 1.73, "r²SCAN_gap_with_the_coupling_eV": 1.73, "valence_top_at": "Γ", "conduction_bottom_at": "near k = (0, 0.92, 0)", "valence_spin_splitting_meV": 0, "valence_spin_splitting_coefficient_α_eV_Å": "under 0.05", "conduction_spin_splitting_meV": 1, "conduction_spin_splitting_coefficient_α_eV_Å": "under 0.05"}, "ground_state": {"method": "r²SCAN", "program": "dft", "energy_above_hull_meV_per_atom": 32, "magnetic_order": "none"}, "notes_on_the_results": {"notes": ["Without the coupling, neither edge is a threefold level that lies clear of the other bands, so no split-off energy is given.", "Spins at the valence edge: the band's two branches lie within 1 meV of each other. Near Γ they have no splitting that is linear in k, or one with a coefficient under 0.05 eV Å. The fit gives about 0.017, which is too small to be resolved here.", "Spins at the conduction edge: the band's two branches lie within 1 meV of each other. Near the zone-boundary point k = (0, 1, 0) they have no splitting that is linear in k, or one with a coefficient under 0.05 eV Å. The fit gives about 0.018, which is too small to be resolved here."]}, "run_times": {"this_property": ["r²SCAN+SOC single point with band energies (18 atoms, 24 k-points, with a search for the band edges over many further k-points): 1.9 min on 16 vCPUs (Intel Xeon)."]}}